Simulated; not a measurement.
{"formula": "CsPuH2Br8", "space_group": "P-1", "property": "effective masses", "method": {"name": "r²SCAN+rVV10 without spin–orbit coupling or phonons, as the bare bands' conductivity masses, averaged over each edge's carriers at 300 K", "program": "The DFT code and BoltzTraP2 26.3.1"}, "notes": ["A carrier's mass is the harmonic mean over directions.", "The distance to the next band is the least at one k-point, among the states within 0.1 eV of the edge.", "The moments are held in their order, which a real crystal may have lost at 300 K. Another order, even of nearly the same energy, can halve or double a heavy mass.", "Values are capped at 50 mₑ. A heavier mass is only rough, and the interpolation's noise can make it far too light.", "In reality an actinide's 5f bands are much changed by spin–orbit coupling and by correlation, which are left out, so the figures for any edge that is made of them are only a rough guide.", "The remaining notes are on the crystal's structure and ground state.", "A partly filled 5f shell has several states in r²SCAN, and a calculation can end in one that is up to 0.1 eV per atom above the lowest, with another gap and another ranking of the magnetic orders.", "r²SCAN puts the filled 5f levels of plutonium too high and the empty ones too low, so the real gap may be much wider than r²SCAN's, as it was by 1.5 to 2 eV in our tests of three dioxides.", "r²SCAN+rVV10 can choose the wrong magnetic order, or give one to a crystal that really has none."], "caution": "Some of these results are doubtful; see the notes after them.", "values": {"electron_mass_mₑ": "over 50", "electron_masses_by_direction_mₑ": {"at 17° from the normal to the ab plane": "over 50", "at 4° from [1−10]": "over 50", "at 17° from [110]": "over 50"}, "electron_density_of_states_mass_mₑ": 22, "effective_density_of_conduction_states_at_300_K_per_cm3": 2.7e+21, "distance_to_the_next_conduction_band_of_its_spin_eV": 0.1, "hole_mass_mₑ": 6.3, "hole_masses_by_direction_mₑ": {"at 21° from the normal to the ac plane": 4.4, "at 19° from [110]": 5.8, "at 14° from the normal to the ab plane": 13}, "hole_density_of_states_mass_mₑ": 7.8, "effective_density_of_valence_states_at_300_K_per_cm3": 5.5e+20, "distance_to_the_next_valence_band_of_its_spin_eV": 0.0}, "structure": {"cell": {"a": 6.786, "b": 6.678, "c": 9.397, "alpha": 91.41, "beta": 61.28, "gamma": 81.5}, "sites": [["Cs", "1a", 0, 0, 0], ["Pu", "1b", 0, 0, 0.5], ["H", "2i", 0.4518, 0.3914, 0.7232], ["Br", "2i", 0.3219, 0.7774, 0.5508], ["Br", "2i", 0.0032, 0.3211, 0.672], ["Br", "2i", 0.324, 0.1113, 0.2252], ["Br", "2i", 0.3229, 0.4517, 0.897]], "relaxed_in": "r²SCAN+rVV10", "starting_structure": "a calculated one from the Alexandria database"}, "ground_state": {"method": "r²SCAN+rVV10", "program": "dft", "energy_above_hull_meV_per_atom": 42, "magnetic_order": "antiferromagnetic"}, "notes_on_the_results": {"notes": ["Electrons: 930 mₑ at 17° from the normal to the ab plane, 1800 at 4° from [1−10] and 8300 at 17° from [110], with a harmonic mean of 1700. Their density-of-states mass, with all bands and valleys, is 22.4 mₑ. At the edge's own wavevector, the next band of its spin lies 0.13 eV higher. Among the states within 0.1 eV of the edge, that vertical distance falls to about 0.10 eV.", "HSE06 puts a band edge in another valley, so the masses may differ from these.", "The gap of these bands, 0.85 eV, is well under HSE06's, 1.51, so their edges may be other states than the real ones, or have other shapes.", "The magnetic cell is twice as large as the crystal's primitive cell. That folds the bands, so the next band can be the same one, brought from another wavevector.", "The remaining notes are on the crystal's structure and ground state.", "The crystal's relaxation moved far from the starting structure.", "The crystal's strongest bonds, judged by their lengths, formed layers before its relaxation, and now form a three-dimensional network.", "The ground state's moments on plutonium are the spins alone, without the orbital moments that spin–orbit coupling brings. The real moments on plutonium, and their order, may be quite different, or they may vanish."], "on_the_method": {"known_error": "We have no test on magnets or on bands as narrow as its electrons' and holes', whose masses depend strongly on the functional, and whose real carriers often hop as small polarons."}}, "run_times": {"this_property": ["r²SCAN+rVV10 single point with band energies, 6 runs (24 atoms, 60 k-points, spin-polarised): from 3.2 min (bands at 38 k-points) to 9.1 min (bands at 276 k-points) on 16 vCPUs, summing to 34 min.", "BoltzTraP2, band interpolation and Boltzmann transport (24 atoms, 30 bands, 566 irreducible k-points): 8 s on 4 vCPUs (Intel Xeon).", "Together these used 9.1 vCPU-hours."]}}